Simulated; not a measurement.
{"material": "amorphous SiO₂/largely crystalline HfO₂ with an oxide layer of 75% Ca and 25% Zr", "family": "dipole layers between amorphous silica and largely crystalline hafnia", "design": {"dopant": "Ca", "codopant": "Zr", "share": 25}, "added_cations_1e14_per_cm2": {"Ca": 5.44, "Zr": 1.81}, "method": "Learned potentials made this structure. NEP89 quenched the two films, and PET-MAD relaxed them, and then, with every mass set to 25 u, melted the middle of the stack at 5000 K, held it at 3200 K for 4.5 ps, cooled it to 1400 K in 9 ps and then to 100 K, and relaxed it. r²SCAN at 500 eV (PAW, Γ point, dipole correction) then relaxed it for up to 12 steps, towards 0.12 eV/Å. Atoms tagged 0 stayed where the potentials put them, and those tagged 2 moved as one body. The undoped stacks' and crystalline oxides' values were calculated beforehand in the DFT code, with the same PAW files. A threshold shift is the vacuum step of a blank, which is the same stack with a layer of HfO₂, less this stack's.", "check_against_measurements": "This method missed its check: for six elements, differences between mean shifts were 0.32 V off, where 0.25 was allowed and predicting no change gives 0.44. That supports a large change's direction, and not its size. The other quantities are unchecked. No measured shift was compared for Ca. No measured shift was compared for Zr.", "limits": "There is no silicon channel, gate metal or fixed charge, and the layer was put at the interface by hand. The potentials have no explicit long-range electrostatics. PET-MAD's energies favour large dipoles more than r²SCAN's do, so it probably exaggerates differences between layers. The slab's free faces can set its gap. The melt's height is fixed by an assumed volume for each oxide, which the added thickness mostly repeats.", "note": "This is one small glass. Its step scatters from glass to glass by 0.6 to 1.2 V, depending on the layer, so only the mean of many is a prediction. A state's shares are as the DFT code divides it among the atoms, and another division would give other shares.", "zero_of_the_shifts": "The blank only adds HfO₂ to HfO₂, which should shift nothing, yet its vacuum step lies 0.26 ± 0.05 V from that of the stack with no layer, for an unknown cause. So the zero of these shifts is unsure by about that much, and those from the blank were mostly more negative than the measured ones.", "threshold_shift_of_all_cells_V": {"mean": -0.646, "standard_error": 0.07, "cells": 127, "mean_from_the_stack_with_no_layer": -0.382}, "r2SCAN": {"vacuum_step_hafnia_less_silica_eV": 0.101, "slab_gap_eV": 3.794, "highest_filled_state_shares": {"O": 0.96, "Si": 0.0, "Hf": 0.03, "Ca": 0.0, "Zr": 0.0}, "lowest_empty_state_shares": {"O": 0.68, "Si": 0.29, "Hf": 0.0, "Ca": 0.03, "Zr": 0.0}, "threshold_shift_V": -1.65, "largest_force_left_eV_per_angstrom": 0.075, "dopants": {"Ca": {"effective_coordination_number": 5.05, "oxygen_bond_angstrom": 2.345, "share_of_its_oxygens_on_Si": 0.38, "share_of_its_oxygens_on_Hf": 0.62}, "Zr": {"effective_coordination_number": 4.73, "oxygen_bond_angstrom": 2.076, "share_of_its_oxygens_on_Si": 0.11, "share_of_its_oxygens_on_Hf": 0.78}}, "Si_O_Si_bridges": 43, "oxygens_on_one_Si": 10, "O_O_bonds": 0}, "structure_from_the_learned_potentials": {"cell_angstrom": [10.5, 10.5, 29.0], "elements": "O O Si O O O O O O O Si O O O Si Si O O Si Si O O Si Si O O Si O Si Si O Si Si Si Si Si O Si Si O Si O Si O O O O O Si O O O O O O Si O O O O O O O Si O O Si O O O O O Hf O O Hf O O O O O Hf Hf Hf O Hf O O O O Hf O O O Hf O O Hf Hf O O O O O O O Hf O O O Hf Hf Hf O O O O O O O O Hf O O O Hf Hf Hf O Hf O Hf O O Hf O O O O Hf Hf Hf O O O Ca Ca O O Zr O O Zr O Ca Ca O Ca Ca O O O", "tags": "010111010010110100001001011111000111000000000101000011110111110111111000211212212211112222212211112211211212211121122121221121121222211211221221111111111111111111", "positions_angstrom": [[8.918, 8.432, 8.502], [3.377, 10.217, 12.767], [9.775, 1.052, 7.268], [7.38, 9.783, 10.143], [9.187, 6.687, 12.793], [5.478, 0.444, 11.309], [4.837, 8.443, 8.1], [1.092, 6.312, 14.055], [6.283, 1.078, 8.716], [0.777, 1.049, 6.681], [7.995, 6.153, 11.827], [5.702, 6.305, 5.671], [9.605, 9.082, 11.037], [5.011, 6.536, 10.069], [7.134, 6.383, 6.544], [0.077, 9.809, 12.088], [3.78, 4.45, 5.416], [2.109, 9.531, 5.556], [1.842, 8.138, 6.397], [5.511, 2.351, 8.07], [9.941, 8.215, 14.845], [2.535, 3.349, 7.37], [4.111, 5.93, 6.067], [8.608, 3.336, 10.532], [6.579, 3.515, 7.847], [0.847, 8.458, 12.692], [0.409, 1.485, 10.089], [3.724, 5.797, 12.167], [10.428, 7.391, 13.603], [8.477, 8.598, 10.025], [4.159, 5.885, 7.691], [8.142, 3.76, 7.569], [2.794, 3.078, 8.939], [1.702, 9.771, 16.638], [2.983, 4.278, 11.826], [0.922, 4.634, 14.111], [8.94, 2.442, 6.969], [2.239, 0.499, 6.254], [9.228, 8.556, 6.911], [8.087, 7.658, 6.142], [5.133, 6.892, 8.534], [8.111, 5.044, 6.544], [3.501, 2.99, 6.106], [4.367, 2.756, 9.139], [4.866, 2.257, 6.596], [10.056, 2.664, 10.83], [2.849, 6.98, 5.748], [6.424, 6.212, 12.346], [3.508, 9.333, 8.429], [3.264, 0.193, 7.535], [6.653, 6.576, 8.086], [2.259, 8.384, 7.966], [7.98, 7.136, 10.537], [1.531, 4.233, 12.627], [3.908, 3.135, 12.466], [4.262, 9.826, 11.506], [0.204, 7.961, 6.454], [2.647, 4.189, 10.196], [7.493, 2.097, 10.769], [4.535, 6.919, 15.432], [4.753, 8.267, 11.976], [0.891, 0.361, 11.15], [8.663, 4.085, 9.08], [6.694, 0.73, 10.244], [3.564, 9.664, 10.023], [8.227, 4.545, 11.559], [5.013, 6.673, 11.657], [1.771, 1.932, 9.383], [1.867, 4.053, 15.273], [9.102, 10.183, 6.659], [2.8, 1.732, 5.323], [9.939, 0.973, 8.888], [10.288, 8.044, 23.25], [4.967, 0.49, 20.014], [0.037, 6.651, 17.197], [6.787, 2.796, 23.252], [2.356, 2.998, 19.274], [1.54, 4.089, 23.624], [3.288, 1.32, 21.863], [5.082, 5.234, 20.122], [10.286, 9.295, 21.666], [3.288, 2.794, 23.25], [6.734, 8.145, 19.544], [10.371, 6.303, 19.141], [2.827, 9.837, 17.919], [9.479, 0.667, 15.177], [8.538, 1.65, 23.677], [3.288, 6.571, 21.865], [6.789, 6.57, 21.864], [8.536, 9.339, 23.624], [8.538, 5.458, 22.152], [1.793, 10.484, 20.076], [10.288, 6.573, 21.861], [1.536, 1.648, 23.675], [2.967, 8.464, 19.543], [7.638, 6.903, 15.97], [7.241, 4.212, 17.368], [10.315, 9.807, 19.399], [3.288, 8.044, 23.252], [5.037, 1.648, 23.676], [4.858, 8.117, 19.966], [6.751, 1.512, 17.229], [10.287, 1.322, 21.864], [4.272, 4.627, 17.36], [8.101, 2.741, 19.613], [5.038, 6.898, 23.676], [5.264, 2.829, 16.784], [6.787, 9.294, 21.668], [10.287, 4.045, 21.67], [8.951, 8.083, 18.862], [6.848, 4.483, 19.341], [9.118, 8.01, 16.669], [6.789, 8.043, 23.251], [0.963, 8.03, 19.659], [8.486, 0.069, 20.048], [5.033, 4.089, 23.625], [8.534, 4.09, 23.626], [9.672, 2.273, 16.371], [6.788, 1.321, 21.865], [3.027, 6.718, 18.518], [8.54, 6.898, 23.677], [5.038, 0.208, 22.152], [3.601, 1.769, 17.308], [0.227, 9.499, 17.36], [3.287, 4.044, 21.667], [3.278, 1.242, 19.185], [6.801, 1.11, 19.185], [1.536, 0.209, 22.149], [5.497, 2.829, 19.019], [5.037, 5.459, 22.152], [5.037, 9.338, 23.625], [8.536, 0.21, 22.152], [6.787, 4.043, 21.669], [0.08, 1.336, 18.856], [3.337, 4.823, 19.303], [1.536, 9.339, 23.623], [10.442, 4.26, 18.35], [8.62, 5.44, 20.027], [3.288, 9.293, 21.667], [10.288, 2.794, 23.252], [10.06, 2.989, 19.733], [1.537, 5.459, 22.152], [1.536, 6.898, 23.677], [6.517, 6.488, 18.419], [9.949, 0.148, 13.286], [6.018, 2.72, 13.382], [1.276, 2.694, 17.063], [8.303, 9.875, 16.013], [2.23, 8.581, 15.717], [8.397, 3.59, 15.654], [1.351, 0.621, 15.73], [1.494, 5.416, 20.101], [5.942, 5.945, 16.395], [6.257, 4.14, 15.172], [2.433, 6.349, 16.385], [6.098, 10.218, 16.17], [4.992, 1.64, 15.061], [2.973, 1.6, 14.09], [3.099, 8.042, 13.796], [6.554, 9.641, 18.333], [8.036, 1.983, 14.47], [9.848, 4.369, 14.422]]}, "structure_after_r2SCAN": {"cell_angstrom": [10.5, 10.5, 29.0], "elements": "O O Si O O O O O O O Si O O O Si Si O O Si Si O O Si Si O O Si O Si Si O Si Si Si Si Si O Si Si O Si O Si O O O O O Si O O O O O O Si O O O O O O O Si O O Si O O O O O Hf O O Hf O O O O O Hf Hf Hf O Hf O O O O Hf O O O Hf O O Hf Hf O O O O O O O Hf O O O Hf Hf Hf O O O O O O O O Hf O O O Hf Hf Hf O Hf O Hf O O Hf O O O O Hf Hf Hf O O O Ca Ca O O Zr O O Zr O Ca Ca O Ca Ca O O O", "tags": "010111010010110100001001011111000111000000000101000011110111110111111000211212212211112222212211112211211212211121122121221121121222211211221221111111111111111111", "positions_angstrom": [[8.918, 8.432, 8.502], [3.314, 10.26, 12.702], [9.775, 1.052, 7.268], [7.317, 9.761, 10.133], [9.101, 6.712, 12.683], [5.462, 0.492, 11.308], [4.837, 8.443, 8.1], [0.877, 6.328, 14.01], [6.283, 1.078, 8.716], [0.777, 1.049, 6.681], [7.895, 6.151, 11.777], [5.702, 6.305, 5.671], [9.584, 9.054, 10.937], [4.979, 6.54, 10.058], [7.134, 6.383, 6.544], [-0.004, 9.822, 12.004], [3.78, 4.45, 5.416], [2.109, 9.531, 5.556], [1.842, 8.138, 6.397], [5.511, 2.351, 8.07], [9.696, 8.376, 14.627], [2.535, 3.349, 7.37], [4.111, 5.93, 6.067], [8.597, 3.336, 10.534], [6.579, 3.515, 7.847], [0.769, 8.489, 12.62], [0.406, 1.494, 10.085], [3.596, 5.878, 12.086], [10.294, 7.456, 13.511], [8.41, 8.577, 10.0], [4.159, 5.885, 7.691], [8.142, 3.76, 7.569], [2.794, 3.078, 8.939], [1.363, 9.813, 16.336], [2.808, 4.396, 11.699], [0.679, 4.654, 13.878], [8.94, 2.442, 6.969], [2.239, 0.499, 6.254], [9.228, 8.556, 6.911], [8.087, 7.658, 6.142], [5.133, 6.892, 8.534], [8.111, 5.044, 6.544], [3.501, 2.99, 6.106], [4.367, 2.756, 9.139], [4.866, 2.257, 6.596], [10.049, 2.67, 10.822], [2.849, 6.98, 5.748], [6.334, 6.201, 12.315], [3.508, 9.333, 8.429], [3.264, 0.193, 7.535], [6.653, 6.576, 8.086], [2.259, 8.384, 7.966], [7.863, 7.134, 10.484], [1.3, 4.439, 12.36], [3.643, 3.189, 12.323], [4.24, 9.868, 11.483], [0.204, 7.961, 6.454], [2.59, 4.29, 10.052], [7.494, 2.091, 10.738], [4.311, 7.024, 15.135], [4.745, 8.316, 11.933], [0.885, 0.345, 11.108], [8.663, 4.085, 9.08], [6.689, 0.73, 10.241], [3.561, 9.697, 10.0], [8.146, 4.549, 11.514], [4.937, 6.708, 11.643], [1.779, 1.939, 9.4], [1.65, 3.947, 14.941], [9.102, 10.183, 6.659], [2.8, 1.732, 5.323], [9.939, 0.973, 8.888], [9.926, 8.151, 22.891], [4.603, 0.571, 19.663], [-0.287, 6.73, 16.881], [6.425, 2.903, 22.893], [2.021, 3.074, 18.916], [1.178, 4.196, 23.265], [2.925, 1.428, 21.503], [4.741, 5.339, 19.762], [9.924, 9.402, 21.307], [2.925, 2.901, 22.891], [6.371, 8.222, 19.23], [10.025, 6.38, 18.809], [2.48, 9.916, 17.602], [9.172, 0.63, 14.961], [8.176, 1.757, 23.317], [2.925, 6.678, 21.505], [6.426, 6.678, 21.505], [8.174, 9.446, 23.265], [8.176, 5.565, 21.792], [1.431, 10.576, 19.726], [9.926, 6.68, 21.501], [1.174, 1.755, 23.315], [2.617, 8.541, 19.23], [7.424, 6.828, 15.547], [6.919, 4.262, 17.052], [9.957, 9.889, 19.064], [2.926, 8.152, 22.892], [4.675, 1.755, 23.317], [4.512, 8.17, 19.654], [6.432, 1.581, 16.91], [9.925, 1.429, 21.504], [3.939, 4.715, 17.02], [7.745, 2.821, 19.298], [4.676, 7.005, 23.317], [4.94, 2.9, 16.472], [6.424, 9.401, 21.308], [9.924, 4.152, 21.311], [8.602, 8.158, 18.522], [6.502, 4.559, 19.012], [8.745, 8.039, 16.377], [6.427, 8.15, 22.892], [0.615, 8.113, 19.324], [8.128, 0.148, 19.692], [4.671, 4.196, 23.266], [8.172, 4.198, 23.267], [9.335, 2.252, 16.125], [6.426, 1.428, 21.505], [2.682, 6.797, 18.216], [8.178, 7.005, 23.317], [4.675, 0.315, 21.792], [3.254, 1.844, 16.957], [-0.142, 9.597, 17.018], [2.925, 4.152, 21.307], [2.919, 1.308, 18.84], [6.451, 1.18, 18.856], [1.174, 0.316, 21.79], [5.156, 2.91, 18.678], [4.675, 5.566, 21.793], [4.674, 9.446, 23.265], [8.174, 0.317, 21.792], [6.425, 4.15, 21.309], [-0.276, 1.419, 18.539], [2.997, 4.897, 18.973], [1.173, 9.446, 23.263], [10.066, 4.315, 17.998], [8.256, 5.544, 19.677], [2.925, 9.4, 21.308], [9.925, 2.902, 22.893], [9.697, 3.068, 19.407], [1.174, 5.566, 21.793], [1.174, 7.005, 23.317], [6.204, 6.588, 18.033], [9.746, 0.212, 13.074], [5.758, 2.658, 13.13], [0.934, 2.744, 16.774], [7.895, 9.862, 15.7], [1.919, 8.603, 15.464], [8.107, 3.577, 15.38], [1.033, 0.654, 15.425], [1.137, 5.486, 19.746], [5.702, 5.981, 16.059], [5.951, 4.138, 14.868], [2.21, 6.381, 16.108], [5.719, 10.282, 15.857], [4.717, 1.658, 14.79], [2.676, 1.689, 13.952], [2.955, 8.114, 13.63], [6.187, 9.707, 18.015], [7.77, 1.974, 14.187], [9.619, 4.344, 14.175]]}, "run_times": ["melt and quench of 2 cells with the learned potential PET-MAD, 64 runs (162 atoms): 1,955 to 5,903 s each on 4 vCPUs (AMD EPYC, Intel Xeon).", "r²SCAN relaxation, 127 runs (162 atoms): 81 to 926 s each on 16 vCPUs (AMD EPYC, Intel Xeon).", "HSE06 single point, 4 runs (162 atoms): 489 to 983 s each on 16 vCPUs (AMD EPYC, Intel Xeon)."]}